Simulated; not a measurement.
{"formula": "MgIr2O6", "space_group": "P4_2/mnm", "property": "optical response and colour of a metal", "method": {"name": "r²SCAN", "program": "dft", "known_error": "In our tests on 21 metals, its reflectance near 633 nm missed the measured one by 4 percentage points in the median, but by 19 to 28 in copper, TiN and AuAl₂, and in an earlier test by 38 in VN."}, "notes": ["The spectrum is that of independent particles, without local fields or spin–orbit coupling. The free electrons' damping isn't calculated, but taken as 0.1 eV. The transitions between bands are smeared by 0.1 eV, and their lifetimes, which would smooth peaks and dips, are left out.", "A reflectance is a flat surface's at normal incidence, and the colour is that of its mirror reflection in daylight. They and ε are means over polarisations. The film is free-standing and has that mean ε, and the sunlight is AM1.5G. The sphere is far smaller than the wavelength, and a value for a range is a mean over photon energy. The dip is the lowest clear local minimum from 390 to 750 nm, and its place is only rough.", "These are the figures of the magnetic order that is given, and can change much with that order. The plasma energy and colour can be far off if the moments are false.", "The remaining notes are on the crystal's structure and ground state.", "Without a U, r²SCAN can turn an insulating oxide or halide with moments into a metal.", "The magnetic orders were compared without spin–orbit coupling, which is strong on Ir, and can change which is lowest.", "r²SCAN can give a metal moments that are too large, or that the real one lacks, and can choose the wrong order."], "caution": "Some of these results are doubtful; see the notes after them.", "structure": {"cell": {"a": 4.519, "c": 9.289}, "sites": [["Mg", "2a", 0, 0, 0], ["Ir", "4e", 0, 0, 0.3318], ["O", "4f", 0.3137, 0.3137, 0], ["O", "8j", 0.3008, 0.3008, 0.3306]], "relaxed_in": "r²SCAN", "starting_structure": "a guess, made by putting other elements into another crystal's structure, and relaxing or resizing it with learned potentials"}, "values": {"unscreened_plasma_energy_of_free_electrons_eV": null, "polarisation_of_plasmon_and_onset": "none, as they are those of the mean ε", "lowest_plasmon_eV": null, "interband_onset_eV": null, "reflectance_percent": {"450 nm": 28, "550 nm": 24, "633 nm": 29, "650 nm": 37}, "permittivity_at_633_nm": {"ε1": -0.37, "ε2": 4.2}, "dip_in_reflectance": {"wavelength_nm": 600, "reflectance_percent": 20}, "interband_ε2": {"0.5 eV": 31, "0.75 eV": 25, "1 eV": 24, "1.25 eV": 15, "1.5 eV": 10, "2 eV": 3.7, "3 eV": 5.0, "5 eV": 4.2}, "plasmonic_quality_−ε1/ε2_at_633_nm": 0.09, "colour_CIELAB": {"L*": 56, "a*": 5, "b*": -5, "C*": 7}, "sunlight_absorbed_by_an_opaque_piece_percent": 61, "daylight_through_a_10_nm_film_percent": 63, "width_of_hyperbolic_range_eV": 0.0, "absorption_of_a_small_sphere_in_water_um2_per_um3": {"400 to 700 nm": 24, "700 to 1350 nm": 12}, "mean_interband_ε2_from_800_to_2500_nm": 21}, "ground_state": {"method": "r²SCAN", "program": "dft", "energy_above_hull_meV_per_atom": 0, "magnetic_order": "antiferromagnetic"}, "notes_on_the_results": {"notes": ["In this method it is a semimetal, whose few free carriers depend on how the Fermi level is smeared. Their plasma energy comes out about 1.0 eV (1.1 across c and 0.7 along c), which is too rough to count as a value, and the plasmon gets none either.", "Up to 8 eV, the mean ε₂ of the transitions between bands has local peaks of 6.1 at 2.7 eV, 5.0 at 5.4 eV and 8.5 at 7.5 eV. It is already over 1 at 0.3 eV, the lowest energy that is looked at, so no onset is given.", "At 633 nm, by axis, ε is −0.94 + 5.0i across c and 0.78 + 2.5i along c. Depending on the polarisation, it reflects 36% across c and 16% along c, a contrast of 20 points.", "Between 0.5 and 5 eV, a small sphere of it in water absorbs with its most prominent peak at 3.04 eV, where its cross-section for each volume is 35 μm² per μm³ and ε is 0.65 + 4.4i for the polarisation that absorbs most. The sphere's plasmon needs ε₁ near −3.5 and a small ε₂.", "From 1.02 eV to 1.25 eV, ε₁ is negative for one polarisation and positive for another, and that is the widest of several such stretches. But to count as hyperbolic it has to be larger in size than ε₂ in both, and no such range is 0.05 eV wide. Within that stretch it comes nearest at 1.08 eV, where ε is −2.9 + 23i across c and 2.7 + 22i along c.", "The remaining notes are on the crystal's structure and ground state.", "Spin–orbit coupling takes the ground state's density of states at the Fermi level from 0.22 to 0.16 per eV per atom.", "By the formula's charges, its Ir has four 5d electrons, and in an octahedron spin–orbit coupling usually leaves such an ion with no moment (J = 0). So the real crystal may well have no moments on Ir, and no order of them. In our tests K₂OsBr₆ and Ba₂YIrO₆ kept their moments even with the coupling, though both are really non-magnetic (Warzanowski et al., doi:10.1103/PhysRevB.108.125120, 2023; and Hammerath et al., arXiv:1707.06027, 2017).", "Spin–orbit coupling takes the ground state's largest spin moment from 0.38 to 0.14 μB."]}, "run_times": {"this_property": ["r²SCAN single point with independent-particle optics (18 atoms, 486 k-points, 84 empty bands, spin-polarised): 33 min on 16 vCPUs (AMD EPYC)."]}}